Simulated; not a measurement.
{"material": "amorphous Al₅₀Y₅₀ oxynitride with 29% N", "nominal_atomic_percent": {"Al": 21.64, "N": 16.45, "O": 40.26, "Y": 21.64}, "how_its_cells_were_made": "The learned potential PET-MAD-S 1.6 cooled 6 melts of about 97 atoms (starting temperature 3600 to 4100 K) at 79 to 91 K/ps, with its pressure corrected to DFT's, to 45% of their starting temperature, and then to 300 K in a few ps. VASP, in r²SCAN+rVV10 without spin, then relaxed each glass's atoms and volume at 0 K. Springs kept the hot anions from pairing. So fast a quench leaves more disorder than a real glass has, and the composition may really crystallise or unmix.", "cell": "Number 1 of 6. One cell's values scatter about the glass's.", "atoms_in_the_cell": {"Al": 21, "N": 16, "O": 39, "Y": 21}, "structure": {"method": "A learned potential's quench, last relaxed in r²SCAN+rVV10 by our DFT code.", "cubic_cell_side_angstrom": 10.802, "positions_angstrom": {"Al": [[8.77, 3.14, 7.85], [6.42, 2.05, 0.46], [7.53, 9.17, 5.97], [5.36, 9.82, 0.25], [0.1, 5.35, 3.93], [2.5, 3.74, 4.76], [8.64, 9.91, 0.08], [8.72, 5.24, 5.3], [7.03, 8.37, 8.7], [7.2, 1.47, 5.04], [4.45, 9.79, 7.38], [4.35, 2.21, 6.72], [0.33, 10.68, 1.41], [1.07, 2.71, 2.33], [10.24, 8.04, 5.05], [2.93, 5.06, 7.45], [0.55, 4.22, 8.3], [5.34, 3.82, 9.03], [3.28, 10.11, 1.68], [1.61, 1.58, 6.81], [6.87, 3.84, 6.37]], "N": [[9.01, 1.49, 8.52], [2.57, 3.16, 1.35], [5.02, 2.68, 10.38], [0.92, 3.7, 3.91], [3.96, 3.61, 7.86], [2.95, 2.05, 5.52], [3.16, 6.16, 0.65], [8.63, 3.51, 6.07], [0.38, 0.56, 5.88], [10.27, 6.22, 5.52], [1.46, 5.82, 8.29], [1.64, 9.28, 1.79], [5.85, 2.58, 5.62], [4.82, 9.01, 1.83], [9.15, 8.57, 6.45], [6.19, 9.14, 7.25]], "O": [[1.01, 0.81, 0.09], [7.93, 3.02, 0.15], [3.5, 0.17, 3.2], [9.13, 5.02, 3.58], [6.66, 0.27, 0.09], [7.94, 6.9, 8.76], [4.08, 6.47, 7.34], [6.22, 0.43, 3.95], [0.6, 1.02, 2.84], [1.0, 3.36, 9.75], [3.73, 10.67, 0.03], [10.39, 9.35, 0.05], [9.91, 6.14, 0.19], [2.62, 5.23, 5.7], [5.62, 5.35, 9.86], [6.11, 2.63, 2.12], [0.8, 6.3, 2.59], [7.87, 0.21, 6.11], [9.83, 8.93, 3.51], [1.21, 8.35, 4.99], [3.52, 9.51, 5.87], [7.07, 8.72, 4.25], [3.39, 8.88, 8.52], [5.82, 8.46, 10.03], [10.42, 3.37, 1.47], [4.79, 0.72, 7.63], [6.94, 3.58, 8.15], [8.03, 8.78, 1.36], [6.95, 5.48, 1.57], [6.93, 5.47, 5.62], [1.88, 0.75, 8.35], [8.46, 1.78, 3.79], [0.58, 8.71, 8.14], [9.27, 0.42, 1.18], [9.59, 4.5, 8.65], [4.64, 7.21, 3.78], [4.02, 4.2, 3.75], [8.18, 9.67, 9.18], [0.7, 3.12, 6.96]], "Y": [[10.24, 7.77, 1.57], [9.99, 6.95, 7.92], [2.85, 2.04, 10.11], [1.14, 5.0, 0.47], [1.69, 9.8, 9.7], [4.77, 5.72, 5.25], [6.96, 0.59, 8.33], [6.47, 7.46, 2.31], [4.94, 9.47, 4.19], [8.25, 10.38, 3.08], [8.22, 3.56, 2.3], [2.19, 7.79, 6.85], [10.28, 2.35, 5.0], [4.19, 6.96, 9.59], [2.78, 7.33, 2.44], [10.04, 2.13, 10.45], [4.5, 4.33, 1.25], [4.6, 2.03, 3.64], [9.99, 10.42, 7.44], [1.63, 10.43, 4.37], [7.92, 5.32, 10.25]]}}, "density": {"method": "The volume that VASP's r²SCAN+rVV10 gave after the learned potential's quench.", "known_error": "It was 4% from the measured density (root mean square) in 45 oxide glasses and dense films.", "g_per_cm3": 4.32}, "thermal_conductivity": {"method": "Calculated by the harmonic theory of Allen and Feldman, in r²SCAN+rVV10 without spin, by our plane-wave PAW DFT code. That relaxed the cell's atoms again at its volume, to 0.003 eV/Å, and found its force constants by perturbation theory, at 500 eV and Γ. They were interpolated to 4×4×4 wavevectors, with the long-ranged forces of the Born charges. A mode's diffusivity sums its couplings to the others by the heat flux, and we gave that sum's delta function a Gaussian's standard deviation of 1.3 meV, which is four spacings of the lower half of the modes. The modes have Bose–Einstein statistics, and the structure is frozen at every temperature. Anharmonicity, the long free paths of sound waves, any electrons' heat and a film's interfaces are left out.", "known_error": "It usually reads low, and it failed its check on films. For about 55 bulk oxide glasses at room temperature, it gave a median 0.8 of the measured value, and 0.65 to 1.1 for eight in ten. About a quarter of those were measured as diffusivities, which we multiplied by our own heat capacities. For 19 oxide and nitride films the median was 0.8 too, but that range was 0.5 to 1.6, and it predicted the changes between one laboratory's films no better than assuming none. In–Zn and In–Ga–Zn oxides read 0.45 to 0.75, and no oxide of Hf or Zr could be checked. Other temperatures are nearly unchecked, and the cold values can be much lower still, as Si₃N₄'s was at 100 K.", "at_300_k_w_per_m_k": 0.912, "along_x_y_and_z_at_300_k_w_per_m_k": [0.994, 0.89, 0.853], "by_temperature_w_per_m_k": {"100 K": 0.441, "150 K": 0.621, "200 K": 0.751, "250 K": 0.845, "300 K": 0.912, "400 K": 0.997, "500 K": 1.04, "600 K": 1.07}}, "dielectric_response": {"method": "Perturbation theory in r²SCAN+rVV10 by our DFT code, on a shifted 2×2×2 mesh, with the ions' part from the harmonic modes at Γ. One soft mode can dominate that part in a cell.", "known_error": "These weren't themselves checked against measurements. In 356 oxide cells both constants were a median 2% above those of a method in VASP, whose static constant erred by about 25% against measured oxides. That one was 1.6 to 1.8 times too high for five of nine films with much La or Zr, and only 0.4 to 0.6 of the four highest measured constants, those of Nb₂O₅, SrTa₂O₆, LaLuO₃ and a bismuth borate.", "electronic_dielectric_constant": 4.03, "static_dielectric_constant": 14.2, "mean_born_charges_e": {"Al": 2.57, "N": -2.58, "O": -2.28, "Y": 3.64}}, "run_times": ["r²SCAN+rVV10 relaxation, perturbation theory with a field and Allen–Feldman sums in our DFT code (97 atoms): 410 s on 16 vCPUs (AMD EPYC)."]}